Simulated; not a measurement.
{"reaction": "Y(OiPr)3 → Y(OiPr)2 + OiPr", "what": "Loss of OiPr from triisopropoxoyttrium as a radical, in the gas", "ligands": {"OiPr": "isopropoxo"}, "about": "Each species is calculated as one uncharged molecule in vacuum, in its lowest form found, whatever its form in a real solid, liquid or vapour. Molecules are chosen to fill series, and some have never been made.", "series": ["Loss of OiPr from M(OiPr)3 as a radical, in the gas", "Loss of X from YX3 as a radical, in the gas", "Loss of OiPr from Y(OiPr)Z2 as a radical, in the gas"], "method": {"program": "The DFT code, in Gaussian basis sets, with all electrons and scalar relativity (X2C).", "structures": "Shapes, conformers and spins were searched with the learned potential OrbMol-v2. The lowest few of each spin were then relaxed in PBE0-D3(BJ), which also gave the harmonic vibrations. That used x2c-TZVPPall on C and H, and the energies' basis on other atoms.", "energies": "Single points on those structures, each with a search for lower electronic states, in x2c-TZVPPall (quadruple zeta from K on) with added diffuse functions, and with no counterpoise correction. Open shells are unrestricted, and so is a singlet where that lowers it. Each species has the spin that is lowest in ωB97M-V, which is the main method. ωB97M(2) is a double hybrid. Its second-order term can fail badly for a partly filled d shell, above all in the first row.", "CCSD(T)": "On restricted Hartree–Fock orbitals, in x2c-TZVPPall, plus MP2's change on going to x2c-QZVPPall with added diffuse functions. Hf to Hg instead have cc-pwCVTZ-PP and cc-pwCVQZ-PP, with core potentials. The valence is correlated, with any shells just under it, and the rest is frozen. It isn't extrapolated to a complete basis.", "thermal_terms": "An ideal gas at 1 bar, of rigid rotors with PBE0-D3(BJ)'s unscaled harmonic vibrations. The entropy of modes under about 100 cm⁻¹ is damped by Grimme's formula. Only one conformer counts, so entropies and free energies of floppy molecules are rough. All the methods share these terms, and the spin–orbit shift.", "charges_and_bond_orders": "Intrinsic charges and spin populations come from the DFT code's own form of intrinsic atomic orbitals, and bond orders are Wiberg–Mayer indices in similar orbitals.", "spin_orbit_coupling": "Its shift is that of self-consistent two-component PBE0, in a triple-zeta basis with spin–orbit core potentials on heavy atoms. A light degenerate radical has its first-order lowering instead, and a free F, Cl or Br atom has its hydride's shift plus that lowering (an atom's from the DFT code's built-in PBE atom)."}, "check_against_measurements": "This reaction counts as unchecked, as the check had too few cases like it. On 30 measured transition metals' bond enthalpies (nearly all to F, Cl or methyl, and none of them to Zr or Hf), ωB97M-V is off by a mean of 18 kJ/mol (4.8%), and passes the marks that were set beforehand.", "check_of_the_search": "Of 139 random reactions that were searched again, with 2.5 times the effort and other random starts, 0 of 263 species and 2 of 32 saddles came out over 4 kJ/mol lower. The largest fall in a barrier was 41 kJ/mol (13%). The reaction enthalpies moved by a mean of 0.1 kJ/mol (0.04%). That leaves out 1 whose repeat hadn't ended.", "products_less_reactants": {"enthalpy_at_298_K_kJ_per_mol": {"ωB97M-V": 468.2, "PBE0-D3(BJ)": 439.7, "r²SCAN-D4": 438.3, "ωB97M(2)": 459.2, "CCSD(T)": 471.4}, "agreement": "The 5 values agree on its sign. They span 33 kJ/mol, or 7% of ωB97M-V's.", "its_parts_kJ_per_mol": {"ωB97M-V electronic energy": 476.3, "spin–orbit shift": 0.0, "PBE0-D3(BJ) zero-point energy": -6.5, "heating to 298 K": -1.6}, "PBE0-D3(BJ)_entropy_at_298_K_J_per_mol_K": 162, "ωB97M-V_Gibbs_energy_at_1_bar_kJ_per_mol": {"298 K": 420, "500 K": 384, "700 K": 348}, "D3(BJ)_dispersion's_part_of_PBE0's_value_kJ_per_mol": 2.3}, "the_broken_bond_in_PBE0-D3(BJ)": {"ligand": "OiPr", "distances_Å": {"Y–O": 2.026}, "bond_order": 0.89, "relaxed_force_constant_N_per_m": 291, "ligand's_intrinsic_charge_e": -0.47, "ligand's_Bader_charge_e": -0.75, "electronic_energy_to_part_the_unrelaxed_fragments_kJ_per_mol": 459, "their_relaxation_afterwards_kJ_per_mol": {"the rest": -7, "the ligand": -5}}, "ceilings_on_the_rate": {"method": "A rough ceiling, as no path was searched: the equilibrium constant, times the rate at which the two products would rejoin if every collision of hard spheres 5 Å across did so, and at most kT/h. A barrier to rejoining, a change of spin or the need to line up makes the real rate lower, perhaps by powers of ten. It's the forward rate alone, in the high-pressure limit, so a small molecule at a reactor's pressure can be far slower, and a surface far faster. The rates aren't checked against measurements, and an error of 10 kJ/mol changes one 8-fold at 300 °C. The methods share their entropies, whose error can be tenfold too, and isn't in the spread.", "200 °C": {"log10_of_the_rate_per_s": {"ωB97M-V": -33.1, "PBE0-D3(BJ)": -30.0, "r²SCAN-D4": -29.8, "ωB97M(2)": -32.2, "CCSD(T)": -33.5}, "spread_across_methods_in_powers_of_ten": 3.7, "in_ωB97M-V": {"set_by": "the products' parting", "ΔH_kJ_per_mol": 466, "log10_of_the_prefactor_of_exp(−ΔH/RT)_per_s": 18.3}}, "300 °C": {"log10_of_the_rate_per_s": {"ωB97M-V": -24.1, "PBE0-D3(BJ)": -21.5, "r²SCAN-D4": -21.3, "ωB97M(2)": -23.2, "CCSD(T)": -24.4}, "spread_across_methods_in_powers_of_ten": 3.0, "in_ωB97M-V": {"set_by": "the products' parting", "ΔH_kJ_per_mol": 465, "log10_of_the_prefactor_of_exp(−ΔH/RT)_per_s": 18.3}}, "400 °C": {"log10_of_the_rate_per_s": {"ωB97M-V": -17.7, "PBE0-D3(BJ)": -15.5, "r²SCAN-D4": -15.4, "ωB97M(2)": -17.0, "CCSD(T)": -17.9}, "spread_across_methods_in_powers_of_ten": 2.6, "in_ωB97M-V": {"set_by": "the products' parting", "ΔH_kJ_per_mol": 463, "log10_of_the_prefactor_of_exp(−ΔH/RT)_per_s": 18.3}}}, "species": [{"species": "Y(OiPr)3", "name": "triisopropoxoyttrium", "formula": "C9H21O3Y", "spin": "singlet", "starts_relaxed": {"by the learned potential": 48, "by DFT, until clearly higher": 2}, "in_PBE0-D3(BJ)": {"bonds_to_the_centre": [{"ligand": "OiPr", "count": 3, "distances_Å": {"Y–O": 2.026}, "bond_order": 0.89, "relaxed_force_constant_N_per_m": 291, "ligand's_intrinsic_charge_e": -0.47}], "angles_degrees": {"O–Y–O": [120]}, "centre's_charge_e": {"intrinsic": 1.41, "Bader": 2.24}, "dipole_moment_D": 0.16, "highest_filled_level_eV": -7.1, "orbital_gap_eV": 5.73, "zero_point_energy_kJ_per_mol": 766.5, "entropy_at_298_K_J_per_mol_K": 629, "strongest_harmonic_infrared_bands_[cm⁻¹,km/mol]": [[545, 180], [1038, 434], [1205, 1063], [2967, 182], [3121, 148]], "atoms_Å": "Y 0.000 0.000 0.000; C -3.781 -1.274 1.225; C -3.213 0.133 1.153; C -4.048 1.026 0.251; O -1.893 0.099 0.715; H -3.795 -1.723 0.228; H -3.165 -1.900 1.874; H -4.801 -1.272 1.614; H -3.233 0.559 2.168; H -3.622 2.030 0.210; H -5.077 1.102 0.609; H -4.065 0.621 -0.764; C 1.578 -3.814 0.651; C 2.138 -2.455 1.034; C 3.506 -2.221 0.415; O 1.255 -1.448 0.655; H 2.234 -4.623 0.982; H 1.472 -3.882 -0.435; H 0.595 -3.961 1.102; H 2.250 -2.431 2.129; H 3.433 -2.255 -0.675; H 4.223 -2.980 0.736; H 3.891 -1.241 0.700; C 0.361 3.565 -2.170; C 1.078 2.237 -2.345; C 2.585 2.397 -2.237; O 0.622 1.314 -1.410; H -0.719 3.427 -2.246; H 0.584 3.983 -1.185; H 0.672 4.287 -2.928; H 0.848 1.857 -3.353; H 2.968 3.082 -2.998; H 2.849 2.795 -1.253; H 3.081 1.433 -2.359"}}, {"species": "Y(OiPr)2", "name": "diisopropoxoyttrium", "formula": "C6H14O2Y", "spin": "doublet", "⟨S²⟩_in_ωB97M-V": 0.75, "starts_relaxed": {"by the learned potential": 36, "by DFT, until clearly higher": 3}, "in_PBE0-D3(BJ)": {"bonds_to_the_centre": [{"ligand": "OiPr", "count": 2, "distances_Å": {"Y–O": 1.985}, "bond_order": 1.03, "relaxed_force_constant_N_per_m": 316, "ligand's_intrinsic_charge_e": -0.4}], "angles_degrees": {"O–Y–O": [116]}, "centre's_charge_e": {"intrinsic": 0.81, "Bader": 1.46}, "centre's_intrinsic_spin_population": 1.0, "dipole_moment_D": 0.33, "highest_filled_level_eV": -3.97, "orbital_gap_eV": 2.36, "zero_point_energy_kJ_per_mol": 512.1, "entropy_at_298_K_J_per_mol_K": 492, "strongest_harmonic_infrared_bands_[cm⁻¹,km/mol]": [[1032, 122], [1178, 143], [1195, 210], [1220, 305], [3121, 132]], "atoms_Å": "Y 0.000 0.000 0.000; C 1.082 0.912 3.779; C -0.035 1.549 2.974; C -1.398 1.258 3.577; O 0.009 1.102 1.650; H 0.950 -0.173 3.809; H 2.051 1.127 3.325; H 1.091 1.286 4.805; H 0.117 2.638 2.971; H -2.187 1.717 2.979; H -1.467 1.645 4.596; H -1.571 0.179 3.606; C -0.066 -3.266 2.242; C -0.463 -3.230 0.777; C -1.910 -3.643 0.576; O -0.253 -1.953 0.250; H -0.185 -4.269 2.659; H -0.692 -2.578 2.817; H 0.976 -2.965 2.364; H 0.177 -3.934 0.227; H -2.571 -2.969 1.126; H -2.080 -4.661 0.934; H -2.176 -3.599 -0.481"}}, {"species": "OiPr", "name": "isopropoxyl radical", "formula": "C3H7O", "smiles": "CC(C)[O]", "spin": "doublet", "⟨S²⟩_in_ωB97M-V": 0.754}], "run_times": ["search over shapes, conformers and spins, with the learned potential OrbMol-v2, 3 runs (11 to 34 atoms): 14 to 155 s each on 4 vCPUs (AMD EPYC).", "PBE0-D3(BJ) relaxations and vibrations, in the DFT code (34 atoms): 511 s on 16 vCPUs (AMD EPYC).", "single points in four functionals, with PBE0's charges and bond orders, in the DFT code (34 atoms): 244 s on 16 vCPUs (AMD EPYC).", "PBE0-D3(BJ) relaxations and vibrations, in the DFT code (23 atoms): 875 s on 8 vCPUs (AMD EPYC).", "single points in four functionals, with PBE0's charges and bond orders, in the DFT code (23 atoms): 497 s on 8 vCPUs (AMD EPYC).", "PBE0-D3(BJ) relaxations and vibrations, in the DFT code (11 atoms): 35 s on 4 vCPUs (AMD EPYC).", "single points in four functionals, with PBE0's charges and bond orders, in the DFT code (11 atoms): 49 s on 4 vCPUs (AMD EPYC).", "PBE0 single points without and with spin–orbit coupling, in the DFT code (34 atoms): 38 s on 16 vCPUs (AMD EPYC).", "CCSD(T) in a triple-zeta basis, and MP2 in a quadruple-zeta one, in the DFT code, 2 runs (23 to 34 atoms): 58 to 65 s each on one H200.", "PBE0 single points without and with spin–orbit coupling, in the DFT code (23 atoms): 207 s on 8 vCPUs (AMD EPYC).", "PBE0 single points without and with spin–orbit coupling, in the DFT code (11 atoms): 33 s on 4 vCPUs (AMD EPYC).", "CCSD(T) in a triple-zeta basis, and MP2 in a quadruple-zeta one, in the DFT code (11 atoms): 95 s on 8 vCPUs (AMD EPYC).", "PBE0-D3(BJ) single points of the two unrelaxed fragments, in the DFT code (23 atoms): 34 s on 8 vCPUs (AMD EPYC)."]}